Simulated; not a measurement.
{"material": "amorphous SiO₂/largely crystalline HfO₂ with an oxide layer of Lu", "family": "dipole layers between amorphous silica and largely crystalline hafnia", "design": {"dopant": "Lu", "codopant": null, "share": 50}, "added_cations_1e14_per_cm2": {"Lu": 7.26}, "method": "Learned potentials made this structure. NEP89 quenched the two films, and PET-MAD relaxed them, and then, with every mass set to 25 u, melted the middle of the stack at 5000 K, held it at 3200 K for 4.5 ps, cooled it to 1400 K in 9 ps and then to 100 K, and relaxed it. r²SCAN at 500 eV (PAW, Γ point, dipole correction) then relaxed it for up to 12 steps, towards 0.12 eV/Å. Atoms tagged 0 stayed where the potentials put them, and those tagged 2 moved as one body. The undoped stacks' and crystalline oxides' values were calculated beforehand in the DFT code, with the same PAW files. A threshold shift is the vacuum step of a blank, which is the same stack with a layer of HfO₂, less this stack's.", "check_against_measurements": "This method missed its check: for six elements, differences between mean shifts were 0.32 V off, where 0.25 was allowed and predicting no change gives 0.44. That supports a large change's direction, and not its size. The other quantities are unchecked. No measured shift was compared for Lu.", "limits": "There is no silicon channel, gate metal or fixed charge, and the layer was put at the interface by hand. The potentials have no explicit long-range electrostatics. PET-MAD's energies favour large dipoles more than r²SCAN's do, so it probably exaggerates differences between layers. The slab's free faces can set its gap. The melt's height is fixed by an assumed volume for each oxide, which the added thickness mostly repeats.", "note": "This is one small glass. Its step scatters from glass to glass by 0.6 to 1.2 V, depending on the layer, so only the mean of many is a prediction. A state's shares are as the DFT code divides it among the atoms, and another division would give other shares.", "zero_of_the_shifts": "The blank only adds HfO₂ to HfO₂, which should shift nothing, yet its vacuum step lies 0.26 ± 0.05 V from that of the stack with no layer, for an unknown cause. So the zero of these shifts is unsure by about that much, and those from the blank were mostly more negative than the measured ones. This layer's mean shift is negative from the blank and positive from the stack with no layer, so the calculation doesn't show which way it moves a threshold.", "threshold_shift_of_all_cells_V": {"mean": -0.252, "standard_error": 0.076, "cells": 128, "mean_from_the_stack_with_no_layer": 0.013}, "r2SCAN": {"vacuum_step_hafnia_less_silica_eV": -1.359, "slab_gap_eV": 3.895, "highest_filled_state_shares": {"O": 0.84, "Si": 0.02, "Hf": 0.01, "Lu": 0.13}, "lowest_empty_state_shares": {"O": 0.39, "Si": 0.0, "Hf": 0.6, "Lu": 0.0}, "threshold_shift_V": -0.058, "largest_force_left_eV_per_angstrom": 0.102, "dopants": {"Lu": {"effective_coordination_number": 5.19, "oxygen_bond_angstrom": 2.185, "share_of_its_oxygens_on_Si": 0.53, "share_of_its_oxygens_on_Hf": 0.67}}, "Si_O_Si_bridges": 36, "oxygens_on_one_Si": 24, "O_O_bonds": 0}, "structure_from_the_learned_potentials": {"cell_angstrom": [10.5, 10.5, 29.0], "elements": "O O O O O O Si O O O O O Si Si O O Si O O Si O O Si Si O O O Si O Si Si O O O O O Si O O O Si O O Si Si Si O Si Si Si Si Si O O Si Si O O O O O Si O O Si O O O O O O O Hf O Hf Hf O Hf Hf Hf O Hf O O O O O O O Hf Hf O Hf Hf O O O O Hf O O O Hf O O O O Hf O O O O O Hf O O O Hf Hf Hf O Hf O O O Hf Hf O O O O O O O O O O Hf Hf O O O Hf O Lu O Lu O Lu Lu O O O O O O O O Lu O Lu Lu O Lu", "tags": "11011101000011110100001111110101011001101010001011111001111110011000000121112121222212212121211121221121211211122111211112222122112212222121112211111111111111111111", "positions_angstrom": [[5.56, 2.649, 11.047], [2.605, 7.736, 11.8], [5.738, 10.232, 6.242], [0.343, 8.445, 11.67], [2.992, 2.489, 12.165], [4.089, 0.534, 10.825], [6.43, 6.566, 7.471], [8.305, 9.026, 11.653], [1.25, 0.537, 7.355], [0.655, 1.933, 5.235], [3.642, 8.702, 6.68], [6.142, 5.999, 8.992], [1.0, 0.255, 15.009], [5.32, 7.08, 9.934], [10.045, 1.382, 9.052], [1.039, 9.145, 15.378], [0.728, 7.141, 7.871], [2.208, 1.714, 9.436], [9.621, 7.134, 5.325], [8.644, 1.46, 8.21], [10.139, 5.967, 7.629], [3.02, 0.403, 5.562], [1.707, 2.209, 13.128], [7.247, 9.456, 15.953], [4.657, 1.465, 15.852], [8.128, 2.774, 11.72], [6.137, 8.517, 10.084], [4.944, 5.657, 15.665], [0.461, 9.756, 5.13], [5.182, 0.468, 14.661], [0.999, 1.764, 8.392], [5.036, 6.478, 11.351], [2.16, 6.698, 7.219], [1.021, 7.307, 9.467], [7.613, 7.993, 15.347], [4.944, 6.432, 6.756], [1.363, 0.512, 5.739], [7.645, 2.374, 9.16], [6.091, 9.571, 17.062], [7.773, 0.113, 7.984], [3.172, 0.374, 9.514], [8.379, 9.39, 5.813], [9.064, 3.016, 15.704], [7.14, 9.61, 6.87], [4.124, 10.233, 6.62], [3.674, 7.267, 7.391], [1.841, 3.036, 14.527], [10.28, 2.947, 6.22], [6.765, 9.436, 11.285], [7.01, 8.544, 20.005], [1.638, 8.28, 10.616], [7.08, 2.098, 10.68], [5.89, 9.237, 12.587], [0.056, 8.493, 7.276], [9.87, 8.713, 5.823], [4.432, 1.77, 11.839], [6.972, 0.49, 10.858], [8.726, 9.754, 16.617], [0.218, 2.606, 12.6], [1.74, 0.617, 13.585], [9.001, 6.45, 11.445], [9.252, 5.818, 6.273], [8.962, 2.128, 6.758], [4.384, 9.572, 14.768], [9.322, 7.881, 12.056], [9.746, 4.379, 5.629], [3.961, 7.389, 8.986], [6.796, 8.162, 7.534], [7.65, 5.815, 6.678], [4.055, 0.388, 8.113], [0.745, 3.134, 7.535], [2.202, 9.596, 9.835], [5.174, 6.668, 22.34], [3.945, 4.435, 15.455], [3.536, 3.187, 19.787], [3.067, 2.841, 16.175], [5.173, 2.784, 23.814], [5.238, 0.381, 18.313], [3.423, 4.08, 23.443], [1.693, 5.461, 18.378], [1.674, 2.784, 23.816], [6.925, 9.331, 23.441], [10.424, 0.301, 22.055], [6.923, 2.83, 21.859], [5.161, 1.622, 20.145], [5.176, 8.036, 23.811], [5.173, 10.476, 23.866], [3.028, 7.238, 14.402], [3.422, 2.829, 21.859], [1.29, 7.175, 13.486], [3.424, 9.33, 23.441], [6.295, 5.111, 16.452], [6.921, 4.08, 23.443], [10.241, 8.359, 19.844], [1.398, 9.466, 19.713], [8.991, 5.993, 16.356], [3.424, 0.302, 22.052], [5.278, 4.194, 20.021], [8.672, 6.666, 22.341], [10.427, 8.08, 21.855], [2.422, 7.306, 17.948], [8.703, 2.174, 20.229], [10.424, 9.328, 23.442], [6.896, 1.636, 18.095], [3.425, 5.552, 22.054], [6.865, 0.226, 14.912], [5.538, 6.225, 14.259], [1.673, 6.666, 22.339], [1.751, 1.727, 20.215], [10.047, 7.632, 17.964], [4.6, 6.804, 16.783], [8.674, 8.035, 23.812], [8.673, 10.477, 23.87], [6.862, 2.851, 19.742], [3.53, 1.963, 18.137], [3.623, 4.722, 18.288], [10.424, 2.828, 21.861], [9.762, 7.918, 15.9], [8.692, 5.977, 18.41], [0.073, 2.95, 19.779], [0.823, 5.367, 13.007], [5.175, 1.417, 22.341], [3.425, 8.079, 21.857], [1.673, 5.226, 23.866], [5.173, 5.226, 23.868], [5.458, 5.702, 18.562], [1.673, 1.416, 22.343], [8.675, 2.785, 23.816], [10.452, 1.642, 18.263], [1.509, 4.062, 16.902], [8.67, 5.226, 23.869], [6.922, 5.552, 22.054], [1.541, 6.898, 20.205], [6.927, 8.081, 21.856], [1.673, 8.034, 23.81], [6.926, 0.304, 22.053], [1.674, 10.475, 23.869], [3.102, 8.184, 19.637], [10.422, 4.08, 23.445], [10.174, 4.683, 18.728], [4.677, 6.885, 20.011], [1.786, 4.199, 19.966], [8.676, 1.417, 22.344], [10.421, 5.552, 22.055], [7.557, 5.819, 14.804], [1.844, 0.956, 16.227], [4.562, 7.701, 12.962], [9.642, 7.722, 13.695], [9.674, 4.526, 11.835], [8.836, 1.418, 16.98], [9.022, 6.707, 20.278], [5.06, 1.303, 13.259], [3.536, 9.679, 18.17], [7.326, 4.576, 18.773], [8.803, 4.477, 13.701], [8.443, 9.299, 19.946], [9.969, 0.737, 14.883], [0.743, 6.591, 15.446], [3.237, 8.382, 16.17], [6.97, 7.273, 18.92], [8.843, 2.178, 13.741], [0.192, 4.503, 15.177], [5.738, 9.506, 19.783], [1.814, 0.578, 18.392]]}, "structure_after_r2SCAN": {"cell_angstrom": [10.5, 10.5, 29.0], "elements": "O O O O O O Si O O O O O Si Si O O Si O O Si O O Si Si O O O Si O Si Si O O O O O Si O O O Si O O Si Si Si O Si Si Si Si Si O O Si Si O O O O O Si O O Si O O O O O O O Hf O Hf Hf O Hf Hf Hf O Hf O O O O O O O Hf Hf O Hf Hf O O O O Hf O O O Hf O O O O Hf O O O O O Hf O O O Hf Hf Hf O Hf O O O Hf Hf O O O O O O O O O O Hf Hf O O O Hf O Lu O Lu O Lu Lu O O O O O O O O Lu O Lu Lu O Lu", "tags": "11011101000011110100001111110101011001101010001011111001111110011000000121112121222212212121211121221121211211122111211112222122112212222121112211111111111111111111", "positions_angstrom": [[5.502, 2.729, 10.908], [2.624, 7.833, 11.716], [5.738, 10.232, 6.242], [0.353, 8.534, 11.614], [2.972, 2.646, 12.0], [4.062, 0.568, 10.825], [6.43, 6.566, 7.471], [8.353, 9.142, 11.431], [1.25, 0.537, 7.355], [0.655, 1.933, 5.235], [3.642, 8.702, 6.68], [6.142, 5.999, 8.992], [0.924, 0.338, 14.735], [5.332, 7.113, 9.913], [10.041, 1.384, 9.057], [0.982, 9.212, 15.034], [0.728, 7.141, 7.871], [2.219, 1.756, 9.415], [9.621, 7.134, 5.325], [8.644, 1.46, 8.21], [10.139, 5.967, 7.629], [3.02, 0.403, 5.562], [1.66, 2.339, 12.912], [7.197, 9.583, 15.818], [4.599, 1.467, 15.821], [8.063, 2.899, 11.564], [6.1, 8.583, 10.022], [4.94, 5.746, 15.528], [0.461, 9.756, 5.13], [5.15, 0.568, 14.556], [0.999, 1.764, 8.392], [5.082, 6.536, 11.343], [2.16, 6.698, 7.219], [1.018, 7.325, 9.457], [7.552, 8.14, 15.184], [4.944, 6.432, 6.756], [1.363, 0.512, 5.739], [7.613, 2.424, 9.052], [6.018, 9.688, 16.895], [7.773, 0.113, 7.984], [3.17, 0.41, 9.495], [8.379, 9.39, 5.813], [9.045, 3.117, 15.487], [7.14, 9.61, 6.87], [4.124, 10.233, 6.62], [3.674, 7.267, 7.391], [1.771, 3.162, 14.315], [10.28, 2.947, 6.22], [6.782, 9.517, 11.181], [6.847, 8.747, 19.759], [1.636, 8.347, 10.554], [7.021, 2.183, 10.56], [5.999, 9.31, 12.536], [0.056, 8.493, 7.276], [9.87, 8.713, 5.823], [4.394, 1.878, 11.746], [6.927, 0.582, 10.77], [8.681, 9.879, 16.474], [0.183, 2.718, 12.357], [1.706, 0.746, 13.346], [9.004, 6.572, 11.198], [9.252, 5.818, 6.273], [8.962, 2.128, 6.758], [4.356, 9.666, 14.574], [9.309, 7.965, 11.892], [9.746, 4.379, 5.629], [3.961, 7.389, 8.986], [6.796, 8.162, 7.534], [7.65, 5.815, 6.678], [4.055, 0.388, 8.113], [0.745, 3.134, 7.535], [2.176, 9.647, 9.754], [5.012, 6.866, 22.104], [4.016, 4.451, 15.36], [3.369, 3.396, 19.569], [2.948, 2.945, 15.972], [5.011, 2.982, 23.577], [5.097, 0.598, 18.018], [3.261, 4.278, 23.207], [1.543, 5.656, 18.154], [1.512, 2.982, 23.579], [6.762, 9.529, 23.205], [10.262, 0.499, 21.819], [6.761, 3.028, 21.623], [4.994, 1.806, 19.893], [5.014, 8.234, 23.575], [5.011, 10.674, 23.629], [3.006, 7.303, 14.287], [3.259, 3.027, 21.622], [1.269, 7.286, 13.382], [3.261, 9.528, 23.205], [6.321, 5.304, 16.311], [6.759, 4.278, 23.207], [10.089, 8.519, 19.609], [1.251, 9.639, 19.493], [8.938, 6.116, 16.11], [3.261, 0.5, 21.815], [5.129, 4.36, 19.831], [8.509, 6.864, 22.105], [10.265, 8.278, 21.618], [2.323, 7.49, 17.746], [8.55, 2.333, 20.005], [10.262, 9.526, 23.206], [6.768, 1.828, 17.859], [3.262, 5.75, 21.818], [6.834, 0.379, 14.799], [5.485, 6.306, 14.11], [1.511, 6.864, 22.103], [1.588, 1.918, 19.99], [9.965, 7.75, 17.745], [4.514, 6.897, 16.61], [8.512, 8.233, 23.576], [8.511, 10.675, 23.634], [6.711, 3.014, 19.518], [3.353, 2.163, 17.919], [3.468, 4.971, 18.161], [10.262, 3.026, 21.625], [9.698, 8.047, 15.703], [8.539, 6.132, 18.153], [-0.088, 3.129, 19.537], [0.768, 5.489, 12.872], [5.012, 1.615, 22.104], [3.262, 8.277, 21.62], [1.511, 5.424, 23.63], [5.011, 5.424, 23.632], [5.334, 5.891, 18.416], [1.511, 1.614, 22.106], [8.513, 2.983, 23.58], [10.317, 1.819, 18.025], [1.459, 4.173, 16.701], [8.508, 5.424, 23.633], [6.76, 5.75, 21.817], [1.404, 7.081, 19.977], [6.765, 8.278, 21.619], [1.511, 8.232, 23.574], [6.764, 0.502, 21.817], [1.512, 10.673, 23.632], [2.969, 8.388, 19.427], [10.26, 4.278, 23.209], [10.02, 4.84, 18.455], [4.567, 7.093, 19.84], [1.6, 4.388, 19.741], [8.513, 1.615, 22.108], [10.259, 5.75, 21.819], [7.534, 5.99, 14.537], [1.733, 1.012, 15.989], [4.548, 7.842, 12.877], [9.527, 7.733, 13.531], [9.656, 4.648, 11.642], [8.694, 1.556, 16.766], [8.892, 6.866, 20.029], [4.999, 1.466, 13.197], [3.409, 9.861, 17.954], [7.202, 4.758, 18.651], [8.772, 4.59, 13.498], [8.299, 9.471, 19.712], [9.889, 0.79, 14.605], [0.71, 6.712, 15.328], [3.177, 8.506, 16.005], [6.836, 7.458, 18.7], [8.793, 2.285, 13.534], [0.113, 4.641, 14.985], [5.588, 9.713, 19.544], [1.668, 0.745, 18.183]]}, "run_times": ["melt and quench of 2 cells with the learned potential PET-MAD, 64 runs (164 atoms): 2,737 to 4,659 s each on 4 vCPUs (AMD EPYC, Intel Xeon).", "r²SCAN relaxation, 128 runs (164 atoms): 130 to 1,307 s each on 16 vCPUs (AMD EPYC, Intel Xeon).", "HSE06 single point, 4 runs (164 atoms): 473 to 563 s each on 16 vCPUs (AMD EPYC)."]}